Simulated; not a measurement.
{"formula": "NbCoRu2", "space_group": "P4/mmm", "property": "plasma frequency and Fermi velocity", "method": {"name": "r²SCAN", "program": "The DFT code and BoltzTraP2 26.3.1", "known_error": "In our tests on 28 metals, its plasma frequencies missed the measured ones by 13% in the median and were mostly too high, most of all in the magnets Fe and FeSn, at 1.7 and 2.6 times the measured."}, "notes": ["BoltzTraP2 interpolated the bands from 2047 irreducible k-points. The sums over the Fermi surface are at 300 K, without spin–orbit coupling, averaged over magnetic domains. The plasma frequency is Drude's, unscreened. All electrons are taken to have one mean free path λ, which isn't calculated. Correlations that make electrons heavier are left out.", "These are the figures of the magnetic order that is given, and can change much with that order.", "The remaining notes are on the crystal's structure and ground state.", "r²SCAN puts the magnetic metals Cr, Fe and Co too low in energy beside many of their compounds, so one that has been made can seem unstable, most of all where that element is among its competing phases.", "r²SCAN can give a metal moments that are too large, or that the real one lacks, and can choose the wrong order."], "caution": "The crystal's structure or ground state is in some doubt; see the notes after the results.", "values": {"plasma_frequency_eV": 5.41, "rms_fermi_velocity_1e5_m_per_s": 4.15, "resistivity_times_mean_free_path_1e-16_ohm_m2": 7.66, "lowest_plasma_frequency_eV": 5.15, "highest_plasma_frequency_eV": 5.89, "resistivity_times_mean_free_path_along_best_axis_1e-16_ohm_m2": 6.24, "resistivity_times_mean_free_path_along_worst_axis_1e-16_ohm_m2": 8.65}, "structure": {"cell": {"a": 3.842, "c": 3.739}, "sites": [["Nb", "1a", 0, 0, 0], ["Co", "1c", 0.5, 0.5, 0], ["Ru", "2e", 0, 0.5, 0.5]], "relaxed_in": "r²SCAN", "starting_structure": "a calculated one from the Alexandria database"}, "ground_state": {"method": "r²SCAN", "program": "dft", "energy_above_hull_meV_per_atom": 82, "magnetic_order": "antiferromagnetic"}, "notes_on_the_results": {"notes": ["The plasma frequency is 5.15 eV in the ab plane and 5.89 along c, with a root mean square of 5.41. On their own k-mesh, these sums have 0.90 states per eV and atom at the Fermi level.", "The resistivity times λ is 8.65 × 10⁻¹⁶ Ω m² in the ab plane and 6.24 along c, with a harmonic mean of 7.66.", "The remaining notes are on the crystal's structure and ground state.", "In its magnetic order, a distortion strains the crystal by up to 0.6%, which is averaged out in the structure that is given."]}, "run_times": {"this_property": ["r²SCAN single point with band energies, 11 runs (8 atoms, 800 k-points, spin-polarised): from 13 s (bands at 125 k-points) to 53 s (bands at 512 k-points) on 16 vCPUs, summing to 5.4 min.", "BoltzTraP2, band interpolation and Boltzmann transport, 4 runs (8 atoms, 22 bands): from 11 s (125 irreducible k-points) to 44 s (2,047 irreducible k-points) on 4 vCPUs (AMD EPYC), summing to 88 s.", "Together these used 92 vCPU-minutes."]}}